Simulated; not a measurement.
{"formula": "Mg2CdTe3", "space_group": "Cc", "property": "effective masses", "method": {"name": "r²SCAN+rVV10 without spin–orbit coupling or phonons, as the bare bands' conductivity masses, averaged over each edge's carriers at 300 K", "program": "The DFT code and BoltzTraP2 26.3.1", "known_error": "In our tests against HSE06 with spin–orbit coupling, r²SCAN's mean masses were 8% off for the electrons of 12 semiconductors and 13% off for the holes of nine, which were mostly too light."}, "notes": ["A carrier's mass is the harmonic mean over directions.", "The distance to the next band is the least at one k-point, among the states within 0.1 eV of the edge.", "Spin–orbit coupling on its heavy atoms can change the masses markedly.", "The remaining notes are on the crystal's structure and ground state.", "The gap in r²SCAN+rVV10 is typically 20 to 30% too narrow, by our tests.", "With spin–orbit coupling a gap in r²SCAN+rVV10 is usually too narrow, so it needn't be nearer the real one than the gap without."], "structure": {"cell": {"a": 7.914, "b": 13.713, "c": 7.921, "beta": 109.45}, "sites": [["Mg", "4a", 0, 0.0831, 0], ["Mg", "4a", 0.0017, 0.2495, 0.5001], ["Cd", "4a", 0.0016, 0.4161, 1.0007], ["Te", "4a", 0.3733, 0.0853, 0.122], ["Te", "4a", 0.3748, 0.2524, 0.6272], ["Te", "4a", 0.3806, 0.4166, 0.1272]], "relaxed_in": "r²SCAN+rVV10", "starting_structure": "a calculated one from the Alexandria database"}, "values": {"electron_mass_mₑ": 0.19, "electron_masses_by_direction_mₑ": {"at 4° from [101]": 0.18, "across that direction": 0.19}, "electron_density_of_states_mass_mₑ": 0.18, "effective_density_of_conduction_states_at_300_K_per_cm3": 1.9e+18, "conduction_bottom_at": "Γ", "distance_to_the_next_conduction_band_eV": 0.6, "hole_mass_mₑ": 0.84, "hole_masses_by_direction_mₑ": {"at 13° from the normal to the ab plane": 0.72, "at 13° from a": 0.87, "along b": 0.95}, "hole_density_of_states_mass_mₑ": 2.5, "effective_density_of_valence_states_at_300_K_per_cm3": 9.7e+19, "valence_top_at": "Γ", "distance_to_the_next_valence_band_eV": 0.0}, "ground_state": {"method": "r²SCAN+rVV10", "program": "dft", "energy_above_hull_meV_per_atom": 2, "magnetic_order": "none"}, "notes_on_the_results": {"notes": ["Two bands meet at the valence top."]}, "run_times": {"this_property": ["r²SCAN+rVV10 single point with band energies, 6 runs (12 atoms, 3×3×3 k-mesh): from 14 s (bands at 46 k-points) to 42 s (bands at 264 k-points) on 16 vCPUs (AMD EPYC), summing to 3.2 min.", "BoltzTraP2, band interpolation and Boltzmann transport (12 atoms, 5 bands, 820 irreducible k-points): 29 s on 4 vCPUs (AMD EPYC).", "Together these used 53 vCPU-minutes."]}}